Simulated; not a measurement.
{"formula": "Ag2MnSnBr6", "space_group": "R-3", "property": "refractive index and optical absorption", "method": {"name": "r²SCAN+U+rVV10 by independent particles, moved to HSE06's gap, without excitons, local fields, phonons or spin–orbit coupling", "program": "dft", "known_error": "We have no test on magnets, and in our tests on 54 other crystals with direct gaps over 1.2 eV, it missed the refractive index measured below the gap by 3% on average."}, "notes": ["In a magnet one shift for all transitions is crude, and those within an ion's own shell, which colour many such crystals, are missing.", "Spin–orbit coupling, which is left out, narrows the band gap by an estimated 0.08 eV, and may move the onsets by as much.", "The onsets share the error of HSE06's gap. We have no test on such magnets, and in our tests on 44 magnetic insulators of 3d metals HSE06 missed the measured gap by 0.7 eV on average.", "The remaining notes are on the crystal's structure and ground state.", "In our tests on five chlorides and bromides, the gap in r²SCAN with a U was up to 1.5 eV too narrow.", "r²SCAN+U+rVV10 can choose the wrong magnetic order, or give one to a crystal that really has none."], "caution": "Some of these results are doubtful; see the notes after them.", "values": {"refractive_index_at_long_wavelengths": 2.2, "electronic_permittivity": 4.84, "refractive_index_at_589_nm": 2.32, "refractive_index_at_589_nm_by_polarisation": {"across c": 2.31, "along c": 2.34}, "birefringence_at_long_wavelengths": 0.022, "birefringence_at_589_nm": 0.028, "abbe_number": 13, "onset_of_direct_absorption_at_1_per_μm_eV": 3.53, "onset_above_band_gap_eV": 0.09, "onset_of_direct_absorption_at_10_per_μm_eV": 3.67, "direct_absorption_at_589_nm_per_μm": 0, "efficiency_of_an_ideal_solar_cell_0.5_μm_thick_by_direct_absorption_percent": 1.2}, "structure": {"cell": {"a": 6.986, "c": 19.977}, "sites": [["Ag", "6c", 0, 0, 0.3274], ["Mn", "3a", 0, 0, 0], ["Sn", "3b", 0, 0, 0.5], ["Br", "18f", 0.0002, 0.3139, 0.9211]], "relaxed_in": "r²SCAN+U+rVV10 (U = 1.7 eV on Mn)", "starting_structure": "a calculated one from the Alexandria database"}, "ground_state": {"method": "r²SCAN+U+rVV10", "program": "dft", "energy_above_hull_meV_per_atom": 43, "magnetic_order": "antiferromagnetic"}, "notes_on_the_results": {"notes": ["Every transition is moved up by 0.57 eV, which makes the least direct gap 3.44 eV, as in HSE06. That is also its band gap.", "The transition across r²SCAN+U+rVV10's least direct gap is forbidden or nearly so: its Kane energy 2|p|²/m is under 0.01 eV. The first transition at that point whose mean Kane energy is 1 eV or more lies 0.71 eV higher.", "The polarisations' onsets lie close together: their spread, from where one reaches 1 per μm to where all do, is 0.07 eV.", "Up to 10 eV, the mean ε₂, smoothed by 0.1 eV, has peaks of 5.8 at 4.5 eV, 5.0 at 6.0 eV and 4.9 at 7.6 eV.", "The order of its spins splits polarisations that the given structure makes alike, so the spread of the onsets is unsure, and the birefringence may owe something to that order.", "The remaining notes are on the crystal's structure and ground state.", "The crystal's relaxation moved far from the starting structure.", "The crystal's relaxation began in space group R3 with 10 atoms in the primitive cell, and ended within 0.03 Å of the higher symmetry of space group R-3."]}, "run_times": {"this_property": ["HSE06 single point with band energies (20 atoms, 18 k-points, bands at 8 k-points, spin-polarised): 1.7 min on 32 vCPUs (Intel Xeon).", "r²SCAN+U+rVV10 single point with independent-particle optics (20 atoms, 100 k-points, 219 bands, k·p interpolation between the k-points, spin-polarised): 11 min on 16 vCPUs (Intel Xeon).", "r²SCAN+U+rVV10 single point with independent-particle optics (20 atoms, 100 k-points, 1 k-point for the optics, 53 empty bands, spin-polarised): 2.0 min on 16 vCPUs (Intel Xeon).", "Together these used 4.4 vCPU-hours."]}}